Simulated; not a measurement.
{"formula": "Sr3Ca12Y", "space_group": "P4/mmm", "property": "relaxed structure and formation energy", "method": {"name": "r²SCAN", "program": "dft", "known_error": "On alloys and other crystals with few anions or none in our tests, it missed measured formation enthalpies by 0.05 eV per atom and volumes by 1.5% on average. Its competing phases and elements may have used any of our builds. Put on one zero, their energies agreed within 0.13 meV per atom in nine of ten, but about one magnetic run in fifty ended in another state."}, "notes": ["A learned potential took the relaxation's first steps, and DFT finished it. No distortion of lower symmetry was looked for, except any that an order of spins or orbitals brings, so the crystal may be unstable against one.", "The hull is built from a list of measured and predicted phases of these elements, in the same method. Most of those were relaxed by a learned potential and then loosely by DFT, which in a few left the potential's cell as it was.", "In our tests the cohesive energies of 22 transition metals missed by 0.4 eV per atom on average, and a compound carries its elements' errors in proportion.", "The states at the Fermi level are averaged over about 0.1 eV.", "A label such as Sr1 counts that element's sites, in the structure's order.", "Our list of phases has no other structure of this formula, so none was compared.", "r²SCAN can give a metal moments that are too large, or that the real one lacks, and can choose the wrong order."], "values": {"formation_energy_eV_per_atom": 0.037, "energy_above_hull_meV_per_atom": 40, "cohesive_energy_eV_per_atom": 2.12, "band_gap_eV": 0.0, "states_at_fermi_level_per_eV_per_atom": 1.04, "unenhanced_sommerfeld_coefficient_mJ_per_K2_per_mol_of_atoms": 2.46, "density_g_per_cm3": 1.93, "volume_Å3_per_atom": 44.7, "magnetic_order": "antiferromagnetic", "kind_of_order_is_decided_in_this_method": true, "net_moment_μB_per_formula_unit": 0.0, "dimensions_of_bonding": 3, "is_polar": false, "nearest_neighbours_Å": {"Ca–Ca": 3.79, "Ca–Y": 3.79, "Sr–Ca": 4.01}, "neighbours": {"Sr1 and Sr2": "12 Ca at 4.01 to 4.06 Å [cuboctahedron]", "Ca1 and Ca3": "4 Sr at 4.01 Å and 8 Ca at 4.02 to 4.04 Å [cuboctahedron]", "Ca2": "8 Ca at 3.79 Å and 4 Y at 4.01 Å [cuboctahedron]", "Ca4": "8 Ca (4 at 4.01, 2 at 4.02 and 2 at 4.04 Å) and 4 Sr (2 at 4.04 and 2 at 4.06 Å) [cuboctahedron]", "Ca5": "8 Ca (2 at 3.79, 4 at 4.01 and 2 at 4.04 Å), 2 Y at 3.79 Å and 2 Sr at 4.01 Å [cuboctahedron]", "Y": "12 Ca (8 at 3.79 and 4 at 4.01 Å) [cuboctahedron]"}, "lowest_mixture_of_other_formulas": [{"formula": "Ca", "share_of_atoms": 0.656}, {"formula": "Sr2Ca", "space_group": "P-3m1", "share_of_atoms": 0.281, "formation_energy_eV_per_atom": -0.01, "structure_is_from": "our own calculations"}, {"formula": "Y", "share_of_atoms": 0.062}], "energy_above_that_mixture_meV_per_atom": 40}, "structure": {"cell": {"a": 5.668, "c": 22.262}, "sites": [["Sr", "1a", 0, 0, 0], ["Sr", "2g", 0, 0, 0.2598], ["Ca", "1c", 0.5, 0.5, 0], ["Ca", "1d", 0.5, 0.5, 0.5], ["Ca", "2h", 0.5, 0.5, 0.2577], ["Ca", "4i", 0, 0.5, 0.1295], ["Ca", "4i", 0, 0.5, 0.387], ["Y", "1b", 0, 0, 0.5]], "relaxed_in": "r²SCAN", "before_relaxation": {"source": "a calculated one from the Alexandria database", "space_group": "P4/mmm", "cell": {"a": 5.616, "c": 22.019}, "sites": [["Sr", "1a", 0, 0, 0], ["Sr", "2g", 0, 0, 0.2587], ["Ca", "1c", 0.5, 0.5, 0], ["Ca", "1d", 0.5, 0.5, 0.5], ["Ca", "2h", 0.5, 0.5, 0.2567], ["Ca", "4i", 0, 0.5, 0.129], ["Ca", "4i", 0, 0.5, 0.3858], ["Y", "1b", 0, 0, 0.5]]}}, "notes_on_the_results": {"notes": ["The formation energy is relative to fcc Sr (ferromagnetic in r²SCAN, unlike the real metal; the moments lower that metal by about 8 meV per Sr atom), fcc Ca and hcp Y (ferromagnetic in r²SCAN, unlike the real metal; the moments lower that metal by about 40 meV per Y atom)."]}, "run_times": {"relaxation_and_ground_state": ["The learned potential PET-MAD, first guess at the structure, which DFT may not use (16 atoms): 9 s on 4 vCPUs (AMD EPYC).", "r²SCAN single point, 4 runs (16 atoms): from 17 s (50 k-points, light settings) to 63 s (50 k-points, spin-polarised, light settings) on 4 vCPUs (AMD EPYC), summing to 3.0 min.", "r²SCAN single point, 13 runs (spin-polarised, light settings): from 17 s (16 atoms, 64 k-points) to 54 s (32 atoms, 32 k-points) on 16 vCPUs (AMD EPYC), summing to 7.6 min.", "r²SCAN relaxation, 4 runs (spin-polarised): from 78 s (16 atoms, 64 k-points, 6 steps) to 3.3 min (32 atoms, 72 k-points, 4 steps) on 16 vCPUs (AMD EPYC), summing to 8.9 min.", "r²SCAN single point with band energies (32 atoms, 72 k-points, bands at 31 k-points, spin-polarised): 2.4 min on 16 vCPUs (AMD EPYC).", "Together these used 5.3 vCPU-hours."]}}